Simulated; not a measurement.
{"formula": "ZnSiAs2", "space_group": "I-42d", "property": "surface energy and band edges", "of": {"face": "(0 0 1)", "terminations": ["2 As, with ZnSi at 1.37 Å beneath it as cut", "ZnSi, with 2 As at 1.37 Å beneath it as cut"]}, "method": {"name": "r²SCAN on a slab", "program": "dft"}, "notes": ["The cut breaks 6.4 Si–As (2.37 Å) and 6.4 Zn–As (2.45 Å) bonds per nm², for the two new faces together.", "The slab's two sides differ, so its energy and stress are their means, and any pair of numbers is in the order of the terminations.", "The slab is bare and stoichiometric. A learned potential (PET-OMat) chose its cut.", "The remaining notes are on the crystal's structure and ground state.", "The gap in r²SCAN is typically 20 to 30% too narrow, by our tests."], "caution": "Some of these results are doubtful; see the notes after them.", "values": {"mean_surface_energy_J_per_m2": null, "ionisation_energy_eV": null, "electron_affinity_eV": null}, "structure": {"cell": {"a": 5.606, "c": 10.926}, "sites": [["Zn", "4a", 0, 0, 0], ["Si", "4b", 0, 0, 0.5], ["As", "8d", 0.2628, 0.25, 0.125]], "relaxed_in": "r²SCAN", "starting_structure": "a calculated one from the Materials Project", "slab": {"atoms": 32, "thickness_A": 21.9, "surface_cell": {"a": 5.61, "b": 5.61, "gamma": 90.0}}}, "ground_state": {"method": "r²SCAN", "program": "dft", "energy_above_hull_meV_per_atom": 0, "magnetic_order": "none"}, "notes_on_the_results": {"notes": ["As cut, the slab has an electric field inside, from a polar cut or from charge that passes between its sides, and it wasn't relaxed. Another termination of this face needn't have one. Such a field tilts a slab's levels, and makes its energy depend on its thickness. So its figures are unreliable, and none is given as a value."], "on_the_method": {"known_error": "None applies, since it gives no value."}}, "run_times": {"this_property": ["The learned potential PET-OMat, first guess at the structure, which DFT may not use (8 atoms): 8 s on 4 vCPUs (AMD EPYC).", "The learned potential PET-OMat, screening and relaxations of candidate slabs, 3 runs (at most 128 atoms): from 46 s (1 face) to 2.8 min (13 faces) on 16 vCPUs (Intel Xeon), summing to 4.4 min.", "r²SCAN relaxation in a fixed cell, 6 runs (cell with vacuum): from 65 s (24 atoms, 9 k-points, 3 steps) to 12 min (64 atoms, 8 k-points, 5 steps) on 16 vCPUs, summing to 31 min.", "r²SCAN single point, 9 runs: from 10 s (8 atoms, 80 k-points) to 6.5 min (8 atoms, 1,170 k-points) on 4 vCPUs, summing to 18 min.", "r²SCAN single point, 11 runs: from 28 s (40 atoms, 12 k-points, cell with vacuum) to 7.2 min (40 atoms, 90 k-points, cell with vacuum) on 16 vCPUs, summing to 25 min.", "r²SCAN single point with band energies, 3 runs (cell with vacuum): from 3.6 min (40 atoms, 9 k-points, bands at 20 k-points) to 28 min (80 atoms, 8 k-points, bands at 18 k-points) on 16 vCPUs, summing to 35 min.", "r²SCAN single point with band energies, 2 runs (8 atoms, bands at 1 k-point): 11 s (5×5×5 k-mesh) and 16 s (75 k-points) on 4 vCPUs (Intel Xeon).", "HSE06 single point with band energies (8 atoms, 5×5×5 k-mesh, bands at 3 k-points): 1.8 min on 16 vCPUs (Intel Xeon).", "HSE06 single point, 3 runs (cell with vacuum): from 4.1 min (24 atoms, 4 k-points) to 55 min (48 atoms, 3 k-points) on 16 vCPUs, summing to 1.9 h.", "Together these used 57 vCPU-hours.", "These runs were for 5 cuts of its faces together."]}}